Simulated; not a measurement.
{"formula": "Mg3PdAl3Sn2", "space_group": "P-62m", "property": "orbital make-up of the electronic states", "method": {"name": "r²SCAN, with Löwdin's projections of the states", "program": "our DFT code", "known_error": "In our tests on 61 crystals, our DFT code and VASP agreed within 0.05 eV on a centre and 1 point on a share nine times in ten, but another choice of orbitals often changes a share by 10 to 60% of itself, and typically moves a centre by 0.1 eV, or by 0.3 for an early metal's d and 0.7 for a metal's p."}, "notes": ["Our DFT code projects the states on free atoms' orbitals, made orthogonal by Löwdin's method, and our own script averages over energy, so counts and shares are approximate.", "A shell's centre is the mean energy of the middle 80% of its filled states, over all its element's atoms, and its marks are the means around their 10% and 90% points. Its count includes its share of the bonds, so a formally empty shell has one too.", "Energies are from the Fermi level, and states are counted down to −12 eV, or −17 for Al 3p, Sn 5s and Sn 5p. A shell may have gaps between its marks, so its centre is a mean and needn't be a level. Weight in a distant band can pull a mark far out, and the centre too.", "Densities of states are of both spins, and are converged to about 5%, except beside narrow peaks and in dips. Those at the Fermi level are averaged over about 0.1 eV, so beside a steep edge they take in its tail.", "The rest of the states lies in shells that aren't named, such as most elements' outer s, or in no orbital, as between the atoms. Most metals' empty p shells aren't projected on, so their neighbours' counts and shares take in part of that weight.", "These states are calculated without spin–orbit coupling, which would split Sn 5p.", "The remaining notes are on the crystal's structure and ground state.", "r²SCAN puts grey tin, the reference for Sn, about 0.1 eV per atom too far below white tin, the metal (against the real difference in Mehl et al., arXiv:2010.07168). So a metal's formation energy can be about 0.1 eV too high for each Sn atom, as our fit to measured intermetallics also finds, with a wide scatter. That changes its energy above the hull only where elemental Sn is a competing phase."], "structure": {"cell": {"a": 7.115, "c": 4.096}, "sites": [["Mg", "3f", 0.376, 0, 0], ["Pd", "1a", 0, 0, 0], ["Al", "3g", 0.772, 0, 0.5], ["Sn", "2d", "1/3", "2/3", 0.5]], "relaxed_in": "r²SCAN", "starting_structure": "a guess, made by putting other elements into a known structure and scaling its cell"}, "values": {"filled_shells": {"Pd 4d": {"electrons_per_atom": 9.4, "centre_eV": -4.31, "lower_mark_eV": -5.5, "upper_mark_eV": -3.0}, "Al 3p": {"electrons_per_atom": 2.5, "centre_eV": -3.75, "lower_mark_eV": -8.2, "upper_mark_eV": -0.8}, "Sn 5s": {"electrons_per_atom": 1.5, "centre_eV": -7.77, "lower_mark_eV": -9.8, "upper_mark_eV": -3.3}, "Sn 5p": {"electrons_per_atom": 3.6, "centre_eV": -2.92, "lower_mark_eV": -6.2, "upper_mark_eV": -0.7}}, "states_at_the_fermi_level_per_eV_per_atom": 0.18, "mean_states_per_eV_per_atom_in_ranges_from_the_fermi_level": {"−1.5 to 0 eV": 0.33, "−0.3 to 0 eV": 0.19, "0 to 0.3 eV": 0.18, "0 to 1.5 eV": 0.31}, "shares_at_the_fermi_level_percent": {"Sn 5p": 46, "Al 3p": 29, "Pd 4d": 2, "Sn 5s": 1, "the rest": 22}, "states_at_the_fermi_level_per_eV_per_atom_of_its_element": {"Pd 4d": 0.036, "Al 3p": 0.15, "Sn 5s": 0.009, "Sn 5p": 0.36}}, "ground_state": {"method": "r²SCAN", "program": "our DFT code", "energy_above_hull_meV_per_atom": 65, "magnetic_order": "none"}, "notes_on_the_results": {"notes": ["Within 1.5 eV of the Fermi level the density of states, per eV and atom and averaged over about 0.1 eV, is highest (0.45) at +1.15 eV. Within 1.5 eV of the Fermi level it is lowest (0.17) at +0.05 eV."]}, "run_times": {"this_property": ["Our DFT code, r²SCAN single point with density of states (9 atoms, 324 k-points, 1,936-point k-mesh for the density of states): 19 s on 16 vCPUs (AMD EPYC)."]}}